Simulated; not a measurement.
{"formula": "KCu2TcCl8", "space_group": "P-1", "property": "electric field gradients and quadrupole couplings", "method": {"name": "r²SCAN+U+rVV10 (U = 3 eV on Cu)", "program": "dft", "known_error": "In our tests on 74 crystals, none a known magnet or with a U, 83 quadrupole couplings lay typically 10% from the measured ones, but small ones can be far off, and in four salts with nearly degenerate d orbitals Fe's Mössbauer splittings were mostly 1.6 to 3 times too large."}, "notes": ["The gradients are for atoms at rest. Vzz is the tensor's principal value of largest size. A coupling is the size of eQVzz/h, for the isotope's tabulated quadrupole moment Q (Stone, IAEA, INDC(NDS)-0833, 2021). A site's number counts its element's sites in the structure's order.", "The gradients are those of the magnetic state, whose order, uneven filling of the orbitals or slight distortion can give a site a gradient or an asymmetry that the structure's symmetry forbids. Where it makes a site's atoms differ, the largest is given. An NQR line leaves out the hyperfine field of that order, which would split it.", "The remaining notes are on the crystal's structure and ground state.", "r²SCAN+U+rVV10 can choose the wrong magnetic order, or give one to a crystal that really has none."], "caution": "Some of these results are doubtful; see the notes after them.", "values": {"sites": {"K": {"Vzz_1e21_V_per_m2": -1.94, "asymmetry": 0.2, "isotope": "39K", "quadrupole_coupling_size_MHz": 2.82, "highest_NQR_line_MHz": 1.42}, "Cu": {"Vzz_1e21_V_per_m2": -6.74, "asymmetry": 0.5, "Vzz_axis": "at 78° to its shortest bond (to Cl)", "isotope": "63Cu", "quadrupole_coupling_size_MHz": 35.8, "highest_NQR_line_MHz": 18.7}, "Tc": {"Vzz_1e21_V_per_m2": -7.34, "asymmetry": 0.33, "isotope": "99Tc", "quadrupole_coupling_size_MHz": 22.9, "highest_NQR_line_MHz": 3.78}, "Cl1": {"Vzz_1e21_V_per_m2": 14.2, "asymmetry": 0.48, "isotope": "35Cl", "quadrupole_coupling_size_MHz": 28.1, "highest_NQR_line_MHz": 14.6}, "Cl2": {"Vzz_1e21_V_per_m2": 14.1, "asymmetry": 0.01, "isotope": "35Cl", "quadrupole_coupling_size_MHz": 27.8, "highest_NQR_line_MHz": 13.9}, "Cl3": {"Vzz_1e21_V_per_m2": -13.8, "asymmetry": 0.86, "isotope": "35Cl", "quadrupole_coupling_size_MHz": 27.3, "highest_NQR_line_MHz": 15.2}, "Cl4": {"Vzz_1e21_V_per_m2": -10.2, "asymmetry": 0.96, "isotope": "35Cl", "quadrupole_coupling_size_MHz": 20.1, "highest_NQR_line_MHz": 11.5}}}, "structure": {"cell": {"a": 5.985, "b": 6.431, "c": 8.12, "alpha": 72.26, "beta": 81.04, "gamma": 83.64}, "sites": [["K", "1a", 0, 0, 0], ["Cu", "2i", 0.4898, 0.5144, 0.8114], ["Tc", "1g", 0, 0.5, 0.5], ["Cl", "2i", 0.0879, 0.513, 0.7739], ["Cl", "2i", 0.1628, 0.8314, 0.3614], ["Cl", "2i", 0.352, 0.3013, 0.4575], ["Cl", "2i", 0.5027, 0.7726, 0.9527]], "relaxed_in": "r²SCAN+U+rVV10 (U = 3 eV on Cu)", "starting_structure": "a calculated one from the Alexandria database"}, "ground_state": {"method": "r²SCAN+U+rVV10", "program": "dft", "energy_above_hull_meV_per_atom": 49, "magnetic_order": "antiferromagnetic"}, "notes_on_the_results": {"notes": ["By Löwdin's projections, Cu's d orbitals hold 9.65 electrons, and dxy + dx²−y² − (dxz + dyz)/2 − dz² is −0.29, with z along the axis of Vzz. These counts move charge from anions to cations, so they compare only between sites with like neighbours, and to about 0.03 electron. A positive imbalance makes Vzz more positive, but uneven p orbitals, which aren't counted, often outweigh it.", "Where the asymmetry is near 1, Vzz's sign and axis say little.", "The remaining notes are on the crystal's structure and ground state.", "The electrons with a U may settle in several states, and this is the lowest that a search found in this cell.", "The crystal has moments on Tc, which has no U, and in our tests on such compounds the gap in r²SCAN+U+rVV10 was typically a third of HSE06's."]}, "run_times": {"this_property": ["r²SCAN+U+rVV10 single point with electric field gradients (24 atoms, 180 k-points, spin-polarised): 95 s on 16 vCPUs (Intel Xeon).", "r²SCAN+U+rVV10 single point (24 atoms, 180 k-points, spin-polarised): 4.0 min on 16 vCPUs (Intel Xeon).", "Together these used 89 vCPU-minutes."]}}